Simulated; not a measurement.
{"material": "amorphous Si₃₀Ge₁₇Se₅₃", "family": "selector and phase-change alloys", "design": {"base": "Se", "second": "Si", "second_percent": 30, "third": "Ge", "third_percent": 17, "fourth": null, "fourth_percent": 0}, "nominal_atomic_percent": {"Ge": 17.0, "Se": 53.0, "Si": 30.0}, "method": "One cell of this glass, which learned potentials quenched from the melt and DFT then relaxed. One cell's values scatter about the glass's. The melts were cooled under a load, which was chosen to bring six trial glasses near their measured densities. So fast a quench leaves more disorder than a real glass has, and the composition may really crystallise or unmix. VASP then calculated the cells in r²SCAN+rVV10 at one k-point, without spin. A cell counts as relaxed if no force is over 0.15 eV/Å. A learned potential proposes how the ions follow a strain or a field, and directions in which it slides are pinned. That can leave one cell's modulus a fifth too high. The moduli are Voigt's averages, an upper bound. Neighbours are counted within 0.4 Å of the sum of their covalent radii but not across four-membered rings, and their means are over the atoms. The mean bond length averages each kind of bond's median. The formation energy is from the elements' crystals and molecules, whose runs had their own cutoff and k-meshes, with no correction. The electrons' responses are plain r²SCAN's. The spectrum is of independent electrons on a finer mesh, with the empty bands raised by HSE06's shift. Tauc's line is fitted where α is 100,000 to 400,000 per cm. The index is at 1550 nm, from that spectrum alone. The index leaves out the defects' absorption, below the Tauc gap or under 0.25 eV in r²SCAN. A nearly gapless cell's index can be a fifth from the others'.", "check_against_measurements": {"summary": "Against measurements on chalcogenide films and glasses, this method's mean error, and its root-mean-square error in a change, were: density 3% low and 4% (32 cases, and 1 with no value); Young's modulus 14% low and 20% (32 cases); index 7% high and 11% (18 cases); dielectric constant κ 4% high and 24% (8 cases, and 2 with no value); Tauc gap 22% low and 29% (27 cases). Over amorphous materials of all sorts, they were 1% high and 2% for 50 bond lengths, and 1% high and 13% for 53 coordination numbers. Between like materials the Tauc gap did no better than predicting no change. There were too few cases to judge dielectric constant κ. No formation energy or thermal conductivity was compared.", "properties": {"density": {"bar": "met", "least_change_taken_as_resolved": "10%"}, "Young's modulus": {"bar": "missed, with an error in a change of 20%, against a bar of 13% and 44% for predicting no change", "least_change_taken_as_resolved": "22%"}, "refractive index": {"bar": "missed, with an error in a change of 11%, against a bar of 3.5% and 22% for predicting no change", "least_change_taken_as_resolved": "13%"}, "mean bond length": {"bar": "missed, with an error in a change of 2.7% among films, against a bar of 2% and 22% for predicting no change", "least_change_taken_as_resolved": "4%"}, "mean coordination number": {"bar": "missed, with an error in a change of 13% (15% among films), against a bar of 10% and 69% for predicting no change", "least_change_taken_as_resolved": "17%"}}, "failed": {"Tauc gap, between like materials": "an error in a change of 29%, against a bar of 9% and 24% for predicting no change"}}, "atoms_in_the_cell": {"Ge": 17, "Se": 53, "Si": 30}, "density_g_per_cm3": 3.739, "youngs_modulus_gpa": 23.718, "mean_coordination": 2.92, "mean_bond_length_angstrom": 2.387, "formation_energy_ev_per_atom": -0.232, "static_dielectric_constant": 10.476, "refractive_index": 2.63, "tauc_gap_ev": 1.715, "bulk_modulus_gpa": 17.158, "shear_modulus_gpa": 9.34, "electronic_dielectric_constant": 6.65, "hse06_gap_between_levels_at_gamma_ev": 1.116, "failures": [], "structure_from_the_learned_potential": {"cubic_cell_side_angstrom": 14.066, "positions_angstrom": {"Ge": [[8.434, 1.018, 11.673], [8.82, 10.64, 1.911], [2.05, 10.832, 9.746], [9.479, 4.233, 8.256], [7.817, 9.967, 4.311], [12.456, 11.19, 13.392], [12.343, 12.061, 9.592], [9.745, 10.464, 12.006], [0.089, 12.01, 2.674], [4.75, 5.716, 11.753], [10.596, 9.863, 0.281], [5.069, 7.185, 9.855], [2.763, 8.014, 9.282], [9.412, 13.047, 2.831], [5.198, 2.765, 10.033], [12.954, 3.603, 8.816], [10.915, 1.151, 7.117]], "Se": [[3.328, 11.935, 14.051], [9.64, 3.814, 13.555], [6.319, 3.914, 11.765], [0.947, 12.562, 11.273], [4.917, 10.824, 3.251], [1.249, 9.781, 2.423], [1.461, 1.903, 9.316], [10.474, 11.964, 7.834], [7.434, 13.866, 8.516], [9.876, 12.952, 11.316], [2.027, 13.348, 3.399], [8.771, 1.393, 2.049], [3.781, 3.27, 0.931], [9.768, 9.027, 5.492], [5.748, 4.13, 4.177], [13.132, 11.079, 5.035], [9.108, 2.843, 6.101], [3.97, 6.66, 6.6], [4.165, 8.493, 0.43], [0.426, 1.726, 1.724], [11.616, 0.572, 13.847], [12.061, 10.039, 11.232], [11.343, 13.98, 4.037], [4.005, 13.387, 9.283], [3.169, 6.382, 3.106], [2.937, 1.275, 12.431], [6.526, 5.898, 1.268], [6.335, 14.007, 12.254], [9.583, 8.369, 9.088], [9.751, 5.553, 3.367], [13.205, 2.377, 6.461], [4.703, 13.667, 5.848], [7.501, 7.886, 12.645], [0.345, 7.562, 5.468], [10.9, 2.297, 9.395], [1.104, 13.399, 7.011], [11.567, 5.548, 7.508], [11.753, 8.756, 3.015], [1.899, 9.115, 11.667], [1.493, 5.954, 9.719], [2.197, 3.509, 5.005], [2.68, 10.46, 5.984], [5.545, 14.054, 2.077], [7.648, 6.311, 6.623], [10.456, 7.488, 13.726], [13.248, 3.813, 12.114], [7.161, 11.175, 0.23], [7.912, 12.645, 4.802], [0.258, 6.945, 0.089], [5.739, 3.621, 7.842], [5.199, 10.706, 11.344], [6.731, 9.917, 7.574], [13.843, 10.136, 8.479]], "Si": [[2.28, 0.133, 10.573], [8.39, 8.429, 7.152], [2.461, 5.035, 11.567], [10.52, 3.704, 4.494], [0.672, 11.2, 6.71], [3.666, 9.993, 12.841], [1.496, 3.688, 1.17], [10.864, 1.914, 3.007], [8.845, 12.251, 9.363], [9.522, 1.506, 13.818], [12.17, 6.311, 0.583], [12.365, 4.356, 5.714], [0.844, 4.887, 13.279], [2.908, 2.89, 10.8], [5.616, 7.009, 13.53], [4.784, 4.838, 2.224], [3.85, 5.07, 5.018], [5.765, 5.927, 7.919], [12.323, 2.24, 1.183], [2.664, 12.71, 5.439], [5.84, 0.418, 10.11], [13.557, 5.784, 4.283], [11.82, 6.478, 2.855], [13.807, 9.135, 3.924], [8.041, 9.996, 9.59], [6.454, 8.859, 10.851], [5.719, 12.831, 3.989], [11.864, 4.115, 13.92], [5.255, 11.915, 1.269], [1.368, 4.787, 3.249]]}}, "structure_relaxed_by_dft": {"cubic_cell_side_angstrom": 14.063, "positions_angstrom": {"Ge": [[8.398, 1.186, 11.584], [8.98, 10.544, 2.161], [2.004, 10.799, 9.754], [9.596, 4.065, 8.295], [7.753, 9.51, 4.211], [12.167, 11.467, 13.333], [12.353, 12.092, 9.607], [9.703, 10.67, 12.115], [0.019, 12.153, 2.755], [4.842, 5.663, 11.762], [10.721, 9.868, 0.482], [5.112, 7.199, 9.891], [2.796, 8.021, 9.335], [8.939, 13.072, 2.565], [5.191, 2.694, 9.974], [13.042, 3.414, 8.702], [10.936, 0.997, 6.837]], "Se": [[3.365, 11.834, 0.045], [9.796, 4.102, 12.937], [6.509, 3.934, 11.499], [0.894, 12.53, 11.295], [4.788, 10.639, 3.34], [1.185, 9.884, 2.419], [1.526, 1.849, 9.346], [10.449, 11.953, 7.813], [7.397, 13.862, 8.431], [9.88, 13.074, 11.273], [1.972, 13.474, 3.503], [8.612, 2.237, 1.803], [3.802, 3.192, 1.03], [9.771, 8.93, 5.537], [5.782, 4.143, 4.227], [13.029, 11.151, 5.042], [9.112, 2.833, 6.056], [4.139, 6.856, 6.524], [4.163, 8.378, 0.431], [0.287, 1.836, 1.757], [11.403, 0.78, 13.794], [12.001, 10.103, 11.255], [11.006, 14.043, 3.809], [4.013, 13.237, 9.364], [3.201, 6.387, 3.13], [2.944, 1.211, 12.494], [6.568, 5.822, 1.29], [6.416, 13.98, 12.208], [9.676, 8.387, 9.169], [9.741, 5.671, 3.352], [13.24, 2.314, 6.258], [4.699, 13.5, 5.968], [7.577, 7.818, 12.691], [0.283, 7.596, 5.451], [11.053, 2.047, 9.256], [1.054, 13.366, 7.11], [11.607, 5.479, 7.487], [11.714, 8.779, 3.009], [1.908, 9.055, 11.675], [1.591, 5.895, 9.716], [2.213, 3.663, 5.165], [2.555, 10.434, 5.956], [5.51, 13.875, 2.238], [7.74, 6.199, 6.804], [10.626, 7.589, 13.583], [13.414, 3.861, 12.124], [7.196, 10.996, 0.414], [7.858, 12.208, 4.801], [0.385, 6.961, 0.189], [5.466, 3.641, 7.756], [5.285, 10.631, 11.45], [6.758, 9.837, 7.67], [13.791, 10.084, 8.525]], "Si": [[2.302, 0.059, 10.635], [8.444, 8.37, 7.243], [2.559, 4.99, 11.572], [10.469, 3.76, 4.427], [0.576, 11.185, 6.742], [3.691, 9.923, 12.867], [1.528, 3.703, 1.226], [10.646, 2.027, 2.876], [8.84, 12.296, 9.345], [9.406, 1.918, 13.701], [12.238, 6.384, 0.527], [12.344, 4.323, 5.648], [0.978, 4.922, 13.326], [2.951, 2.825, 10.863], [5.679, 6.947, 13.56], [4.81, 4.816, 2.264], [3.926, 5.164, 5.064], [5.762, 5.928, 7.943], [12.189, 2.402, 1.153], [2.617, 12.716, 5.496], [5.849, 0.347, 10.076], [13.545, 5.808, 4.249], [11.819, 6.507, 2.804], [13.766, 9.214, 3.919], [8.119, 10.01, 9.655], [6.56, 8.816, 10.892], [5.7, 12.587, 4.121], [11.879, 4.232, 13.788], [5.291, 11.744, 1.383], [1.405, 4.811, 3.305]]}}, "run_times": ["melt and quench on a learned NEP in LAMMPS, and an anneal on PET-MAD-S 1.6, 6 runs (100 atoms): 1,496 to 1,536 s each on 4 vCPUs (AMD EPYC).", "r²SCAN+rVV10 relaxation in VASP, 6 runs (100 atoms): 563 to 1,975 s each on 16 vCPUs (AMD EPYC).", "r²SCAN response to a field in VASP, 4 runs (100 atoms): 977 to 2,555 s each on 16 vCPUs (AMD EPYC, Intel Xeon).", "r²SCAN+rVV10 force constants in VASP, 4 runs (100 atoms): 397 to 1,059 s each on 16 vCPUs (AMD EPYC).", "r²SCAN+rVV10 elastic constants in VASP, 6 runs (100 atoms): 877 to 1,376 s each on 16 vCPUs (AMD EPYC).", "HSE06 levels in VASP, 4 runs (100 atoms): 88 to 185 s each on 16 vCPUs (AMD EPYC, Intel Xeon).", "r²SCAN optical spectrum in VASP, 4 runs (100 atoms): 424 to 729 s each on 16 vCPUs (AMD EPYC)."]}